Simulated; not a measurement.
{"formula": "NaLiNbBr6", "space_group": "P-31c", "property": "refractive index and optical absorption", "method": {"name": "r²SCAN+rVV10 by independent particles, moved to HSE06's gap, without excitons, local fields, phonons or spin–orbit coupling", "program": "dft", "known_error": "We have no test on magnets, and in our tests on 54 other crystals with direct gaps over 1.2 eV, it missed the refractive index measured below the gap by 3% on average."}, "notes": ["The onsets share the error of HSE06's gap. In our one test on a magnet of a 4d or 5d metal HSE06's gap was about 2 eV wider than the measured one, and in 44 magnetic insulators of 3d metals it missed by 0.7 eV on average.", "The remaining notes are on the crystal's structure and ground state.", "Without a U, the gap in r²SCAN+rVV10 of a compound with moments on an open d shell can be several times too narrow.", "r²SCAN+rVV10 can choose the wrong magnetic order, or give one to a crystal that really has none."], "caution": "Some of these results are doubtful; see the notes after them.", "values": {"refractive_index_at_long_wavelengths": 2.08, "electronic_permittivity": 4.34, "refractive_index_at_589_nm": 1.99, "refractive_index_at_589_nm_by_polarisation": {"across c": 1.97, "along c": 2.02}, "birefringence_at_long_wavelengths": 0.067, "birefringence_at_589_nm": 0.175, "abbe_number": null, "onset_of_direct_absorption_at_1_per_μm_eV": 1.44, "onset_above_band_gap_eV": 0.17, "onset_of_direct_absorption_at_10_per_μm_eV": 1.65, "direct_absorption_at_589_nm_per_μm": 0, "efficiency_of_an_ideal_solar_cell_0.5_μm_thick_by_direct_absorption_percent": 15.5}, "structure": {"cell": {"a": 6.74, "c": 12.61}, "sites": [["Na", "2b", 0, 0, 0], ["Li", "2c", "1/3", "2/3", 0.25], ["Nb", "2d", "2/3", "1/3", 0.25], ["Br", "12i", 0.0128, 0.363, 0.6316]], "relaxed_in": "r²SCAN+rVV10", "starting_structure": "a calculated one from the Alexandria database"}, "ground_state": {"method": "r²SCAN+rVV10", "program": "dft", "energy_above_hull_meV_per_atom": 35, "magnetic_order": "ferromagnetic", "kind_of_order_is_decided_in_this_method": false}, "notes_on_the_results": {"notes": ["Every transition is moved up by 1.05 eV, which makes the least direct gap 1.28 eV, as in HSE06. That is also its band gap.", "The transition across r²SCAN+rVV10's least direct gap, at M, is forbidden or nearly so: its Kane energy 2|p|²/m is under 0.01 eV. The first transition at that point whose mean Kane energy is 1 eV or more lies 2.31 eV higher.", "Some polarisation reaches 1 per μm at 1.40 eV, and at 1.50 eV all of them do, a spread of 0.10 eV. By axis, it is first reached at 1.42 eV across c and 1.49 eV along c.", "Up to 8 eV, the mean ε₂, smoothed by 0.1 eV, has peaks of 2.0 at 1.7 eV, 3.9 at 3.9 eV, 3.5 at 6.5 eV and 3.7 at 7.7 eV.", "The mean index rises by 0.4418 from 656 to 486 nm, for an Abbe number of 2.2, which doesn't count, since the crystal absorbs at or near those wavelengths.", "Sunlight (AM1.5G) offers 36.4 mA/cm² above the band gap of 1.28 eV, of which a film 500 nm thick on a mirror, with no reflection at its front, absorbs 17.5. With only the radiative loss of a perfect absorber with that gap, a film's efficiency would be 15.5%. That is as uncertain as the absorption near the edge.", "The shift exceeds the gap that it corrects, so the strength of the absorption near the edge is uncertain. Where that absorption is strong, the index is uncertain too, even at long wavelengths. In a magnet one shift for all transitions is crude, and those within an ion's own shell, which colour many such crystals, are missing. Its magnetic order, with its orbitals, has less symmetry than the given structure, and so adds to any difference between polarisations. Domains, or warmth, would average that part out.", "The order of its spins splits polarisations that the given structure makes alike, so the spread of the onsets is unsure, and the birefringence may owe something to that order.", "The remaining notes are on the crystal's structure and ground state.", "The magnetic order is undecided, since the lowest states are too close to rank with confidence.", "A distortion to a lower symmetry strains the crystal by up to 0.5% and shifts atoms by up to 0.02 Å, which is averaged out in the structure that is given."]}, "run_times": {"this_property": ["HSE06 single point with band energies (18 atoms, 18 k-points, bands at 4 k-points, spin-polarised): 65 s on 16 vCPUs (Intel Xeon).", "r²SCAN+rVV10 single point with independent-particle optics (18 atoms, 96 k-points, 48-point k-mesh for the optics, 167 bands, k·p interpolation between the k-points, spin-polarised): 1.9 min on 16 vCPUs (Intel Xeon).", "r²SCAN+rVV10 single point with independent-particle optics (18 atoms, 96 k-points, 1 k-point for the optics, 34 empty bands, spin-polarised): 1.7 min on 16 vCPUs (Intel Xeon).", "Together these used 74 vCPU-minutes."]}}